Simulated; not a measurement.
{"step": "MoO2(acac)2* → MoO2(acac)* + acac*", "covered_by": "CH3*, 9 in the cell, or 5.4 a nm²", "abbreviations": {"acac": "acetylacetonate, C5H7O2"}, "face": "Mo(321)", "about": "Part of a network of reactions for the thermal atomic layer deposition of Mo on itself. The slab was cut from the crystal at rev-vdW-DF2's lattice (a = 3.149 Å), and is 8.2 Å thick, with its lowest 45% of atoms held. It has narrow (110) terraces, between close-packed steps. In rev-vdW-DF2's tests of this slab with Cl, CO and an adatom, a finer k-mesh than the energies' moved an energy of adsorption by up to 0.02 eV (0.9%), a wider cell (where the site was the same) by 0.010 eV (0.5%), and more held layers by 0.007 eV (0.4%), where the percentages are of those energies' mean size.", "method": "Plane-wave PAW DFT in our DFT code. rev-vdW-DF2 made the structures and vibrations, from starts that learned potentials proposed, and r²SCAN+rVV10, optB88-vdW and RPBE are single points on those structures. optB88-vdW is close kin to rev-vdW-DF2, so their agreement shows little. RPBE has no dispersion, so it binds large fragments too weakly, to the slab and to each other. A star marks what is adsorbed. Energies are electronic, with no zero-point energy unless they say so. PET-MAD ran with D3 dispersion. The slab is Mo99, with its lowest 45 atoms held, in a cell of 1.67 nm² by 27.5 Å, with a dipole correction. Its k-mesh is 2×2 shifted for structures and 2×2 shifted for energies, which are extrapolated from a Gaussian smearing of 0.2 eV. Each energy had a search for lower electronic states. rev-vdW-DF2's also tested for a magnet, and the other methods have spin only where it found one. In a bond or a structure the slab's atoms are marked (s) and the layer's (l), and z is from the slab's highest atom under the layer alone. Atoms count as bonded within 1.22 times the sum of their covalent radii plus 0.1 Å, and hollows of different stacking aren't told apart. Wavenumbers are with the slab held still, so by the reduced mass the stretch of a bond to one of its atoms is too low, by up to about half where that atom is much the lighter. The layer is held still too, so the stretch of a heavy atom's bond to one of its light atoms can be several times too low. The layer's copies are spectators, and whatever the equation names is added to them. Every structure has that same count, which stay whole on the slab but are arranged anew, and its energy is taken against the layer alone, as its own search arranged it, which needn't be the lowest way. What is added can squeeze the spectators into the rest of a small cell, which can cost more than on a wide face at this coverage. Only a metal atom that is added, bare or in a complex, may bond to spectators, and not if one of its ligands is their like. Any other bond to one counts as another species, and so as another step. Whether such a layer would form, or last at a process's temperature, isn't tested here. Each reactant and product is at its lowest found, in a cell of its own with the whole layer. But MoO2(acac)2* was sought by landing the free molecule, so a lower form may lie behind a barrier. A path may pass through such a form, and the values still count from the given one.", "the_layer_alone_in_rev-vdW-DF2": {"copies_by_their_bonds": {"C to 2 Mo": 5, "C to 3 Mo": 3, "C to 3 Mo; H to 1 Mo": 1}}, "search": "The learned potential PET-MAD began 64 scans, tried tops in 192 further arrangements of the spectators, and refined the lowest. Another search began from a low pose of MoO2(acac)2* that DFT had relaxed, and DFT also tried pulling that apart. DFT tried only the lowest few paths, and a lower one may exist. Moves between sites, of the spectators too, are taken to be faster than the step.", "known_errors": ["Against 15 barriers of small molecules on Ru, Rh, Ir and NiAl, derived from measurements (three are those of functionals that match molecular beams, one of them RPBE), the mean absolute error was 0.41 eV (46% of the mean size) in rev-vdW-DF2, 0.50 (55%) in r²SCAN+rVV10, 0.35 (39%) in optB88-vdW and 0.16 (18%) in RPBE. On average rev-vdW-DF2 put the 7 from the gas 0.56 eV (77%) too low, the 5 splittings on the surface 0.29 eV (31%) too low and the 3 recombinations 0.28 eV (22%) too high. In rev-vdW-DF2, 29 differences between them of over 0.2 eV (0.87 on average) were 58% off, and 86% had the right sign. So rev-vdW-DF2 missed our pass mark (0.2 eV and 25%, with differences under 50% off and 85% right in sign). RPBE met it. Trends between faces are barely tested. No measured case had a halogen, a precursor or a large ligand, or was on Mo or a silicide.", "In all 26 whole reactions that were checked against tabulated enthalpies (of metal halides, carbonyls and RuO₄), all four methods put the way from the gaseous precursor to the film too far uphill, by a mean 1.6 to 1.9 eV a molecule (47% to 57% of the mean size). Their spread doesn't show this error, and how it's shared among the steps is unknown.", "That check is of clean faces. Among spectators only two values were checked, water's binding among O on Ru and CO's barrier to burning among O on Rh (with 0.44 of a layer, against the measured 0.5), and the mean absolute error was 0.18 eV (20% of the mean size) in rev-vdW-DF2, 0.33 (37%) in r²SCAN+rVV10, 0.18 (21%) in optB88-vdW and 0.27 (30%) in RPBE. These are too few for a pass.", "A lower arrangement may exist. A fragment that is no step's reactant has seldom had such a start.", "Of 161 random states and tops on covered faces, a search twice as long from another seed found one lower by over 0.1 eV for 29 (18%), by 1.12 eV at most, and only a higher one for 25. It found one for 1 of the 2 that had none.", "In 14 random cases with no spin in the narrower cells, VASP's r²SCAN+rVV10 gave the saddles' heights over their two ends within 0.008 eV of this program's on average (1.0% of their mean size), and 0.04 eV at worst."], "outcome": "The top is a saddle that was converged on DFT's forces, with a negative curvature along its mode. DFT relaxations from its two sides gave the structures before and after it. Those could stop at 0.05 eV/Å, so either may be a shelf and no true minimum. It's the highest point of a path of several stages, not all of which DFT followed. The reactants are still whole on both sides of this saddle, so it only changes how they're bound. A further search went on from there towards the products, and its top lies 0.08 eV lower in rev-vdW-DF2.", "top_above_the_reactants_eV": {"covered": {"r²SCAN+rVV10": 1.43, "optB88-vdW": 1.25, "RPBE": 1.04}}, "top_above_the_free_molecule_eV": {"covered": {"r²SCAN+rVV10": -4.05, "optB88-vdW": -3.58, "RPBE": 0.99, "signs": "differ, but only by RPBE's"}}, "entrance": "PET-MAD pressed the molecule through the layer onto the slab and lifted it off in several ways, and DFT relaxed only the highest point of the lowest one or two, with the height of its centre held and springs that keep its bonds from stretching far, which can raise it. A point whose layer then moved by over 0.8 Å is passed over, so the easiest way in may be lower. It lay 3.8 Å from the slab, and at -0.49 eV against the free molecule in rev-vdW-DF2. So no clear barrier over the gas was seen, but the potential may hide one further in.", "rates": {"about": "By transition-state theory, at kT/h over the highest in free energy of the top and the two sides, with no tunnelling, diffusion or count of equivalent paths. Where two fragments meet, a constant is per site, and is to be multiplied by both coverages. The adsorbate's atoms vibrate harmonically on a rigid slab, with imaginary modes and those under 50 cm⁻¹ raised to that, which understates the entropy of what is loosely bound. They leave out the layer's own vibrations and the entropy of its arrangements. The products apart have no energy here, so no rise to them is counted.", "°C": [200, 300, 400], "forward": {"rev-vdW-DF2_zero_point_change_to_the_top_eV": 0.05, "rev-vdW-DF2_prefactor_over_the_top_at_300_°C_per_s": "1.1e+13", "log10_rate_constant_per_s": {"rev-vdW-DF2": [-2.3, 0.4, 2.3], "r²SCAN+rVV10": [-2.8, 0.0, 2.0], "optB88-vdW": [-0.8, 1.6, 3.3], "RPBE": [1.4, 3.5, 4.9], "range": [4.2, 3.5, 2.9], "range_without_RPBE": [2.0, 1.6, 1.3]}}, "from_the_gas": {"about": "Of an ideal gas that is trapped at every collision, and then either leaves or takes this step, on 15 sites a nm². It assumes a free way to where the path begins, which may be a ready hole in the layer, so the real chance may be orders of magnitude lower.", "collisions_per_site_and_s_at_10_Pa": [4500.0, 4100.0, 3700.0], "log10_chance_per_collision_if_the_way_in_is_free": {"rev-vdW-DF2": [0.0, 0.0, 0.0], "r²SCAN+rVV10": [0.0, 0.0, 0.0], "optB88-vdW": [0.0, 0.0, 0.0], "RPBE": [-20.5, -18.7, -17.4], "range": [20.5, 18.7, 17.4], "range_without_RPBE": [0.0, 0.0, 0.0]}}}, "in_rev-vdW-DF2": {"apart": {"MoO2(acac)2*": "Mo to 6 Mo; O to 2 Mo (×3); C to 1 Mo (×2); C to 3 Mo; H to 1 Mo; O to 3 Mo"}, "along_the_path": {"before": {"eV_against_the_top_on_the_structures_mesh": -0.96, "parting_Mo1–O21_Å": 2.12, "bonded": "Mo to 3 Mo; C to 2 Mo; O to 1 Mo (×2); C to 1 Mo; O to 3 Mo"}, "top": {"eV_against_the_top_on_the_structures_mesh": 0.0, "parting_Mo1–O21_Å": 2.13, "bonded": "Mo to 3 Mo; C to 2 Mo; O to 1 Mo (×3); C to 1 Mo; O to 3 Mo"}, "after": {"eV_against_the_top_on_the_structures_mesh": -0.16, "parting_Mo1–O21_Å": 2.16, "bonded": "Mo to 5 Mo; C to 2 Mo; O to 1 Mo (×3); C to 1 Mo; O to 3 Mo"}}, "at_the_top": {"bonds_to_the_slab_Å": {"Mo1–Mo(s)": [2.58, 2.79, 2.97], "C6–Mo(s)": [2.4, 2.46], "O7–Mo(s)": [2.08], "C8–Mo(s)": [2.42], "O29–Mo(s)": [2.45], "O30–Mo(s)": [1.93], "O31–Mo(s)": [2.01, 2.07, 2.16]}, "own_bonds_Å": {"C2–C6": 1.52, "Mo1–O7": 2.11, "C6–O7": 1.4, "C6–C8": 1.45, "C8–C10": 1.41, "C10–C11": 1.5, "Mo1–O15": 2.16, "C10–O15": 1.29, "C16–C20": 1.51, "Mo1–O21": 2.13, "C20–O21": 1.28, "C20–C22": 1.4, "C22–C24": 1.41, "C24–C25": 1.49, "C24–O29": 1.28, "Mo1–O30": 1.91, "Mo1–O31": 1.99}, "bader_charge_e": -2.33, "bader_charges_e": {"Mo1": 1.76, "C2": 0.03, "C6": 0.26, "O7": -1.05, "C8": -0.18, "C10": 0.74, "C11": -0.0, "O15": -1.16, "C16": 0.02, "C20": 0.76, "O21": -1.12, "C22": -0.05, "C24": 0.77, "C25": -0.01, "O29": -1.16, "O30": -0.97, "O31": -1.13}, "work_function_eV": {"the_layer_alone": 3.74, "with_it": 3.63}, "wavenumbers_cm-1": "88i 57 67 97 101 111 113 123 134 137 143 162 181 192 199 203 215 225 233 238 250 259 266 275 280 352 365 381 388 410 416 453 479 503 527 530 555 575 601 619 633 636 654 740 744 824 904 914 939 974 991 994 999 1002 1004 1009 1022 1091 1182 1205 1219 1248 1323 1340 1342 1345 1361 1382 1390 1404 1412 1413 1420 1423 1431 1433 1460 1508 1515 2796 2850 2892 2910 2949 2960 2977 3004 3019 3028 3045 3050 3074 3095", "to_the_nearest_spectators_Å": ["H26–H(l) 1.89", "H4–H(l) 2.05", "O30–H(l) 2.37"], "structure_Å": "Mo1 0.00 0.00 1.35; C2 4.07 -1.12 2.87; H3 5.11 -0.80 2.71; H4 4.01 -2.19 2.66; H5 3.81 -0.96 3.93; C6 3.13 -0.31 2.01; O7 1.82 -0.81 2.03; C8 3.32 1.13 2.13; H9 4.20 1.45 2.69; C10 2.28 2.08 2.04; C11 2.54 3.48 2.51; H12 1.83 3.74 3.31; H13 3.57 3.62 2.87; H14 2.37 4.20 1.68; O15 1.10 1.84 1.60; C16 -0.82 0.21 5.67; H17 -0.04 -0.54 5.84; H18 -1.67 0.02 6.34; H19 -0.39 1.19 5.92; C20 -1.22 0.21 4.22; O21 -0.26 0.48 3.41; C22 -2.54 -0.10 3.86; H23 -3.17 -0.52 4.64; C24 -3.11 0.03 2.58; C25 -4.34 -0.74 2.26; H26 -3.98 -1.59 1.66; H27 -4.89 -1.11 3.14; H28 -5.03 -0.16 1.61; O29 -2.57 0.71 1.63; O30 -0.80 -1.66 1.83; O31 -0.90 1.21 0.05; Mo(s) -0.65 -0.24 -1.54; Mo(s) -0.56 -2.42 0.07; Mo(s) 1.93 -1.01 -0.03; Mo(s) 4.20 0.43 -0.01; Mo(s) -2.82 1.43 -0.69; Mo(s) -0.30 2.85 -0.95; H(l) -5.56 -2.57 1.32; H(l) 4.12 -3.46 1.06; H(l) -0.27 -3.97 1.87"}}, "notes": ["On the clean face's lowest proposed path DFT found no saddle, as it only falls towards the products, so there is no top to compare.", "MoO2(acac)2* is bound differently on the clean face (Mo to 6 Mo; O to 2 Mo (×3); C to 1 Mo; C to 3 Mo; H to 1 Mo; C to 2 Mo; O to 3 Mo), so the two faces' values are of unlike states."], "doubts": ["Some of these results are doubtful; see the notes after them."], "notes_on_the_results": {"doubts": ["In rev-vdW-DF2 1 of 5 starts of MoO2(acac)2* on the clean face didn't stay as they were. The lowest of those became MoO(acac)2* + O*, 1.25 eV above the given state, which may be short-lived."]}, "run_times": ["a search for a fragment's layers with the learned potential PET-MAD (207 atoms): 4,960 s on 16 vCPUs (AMD EPYC).", "anneals by molecular dynamics, and relaxations with a learned potential, and not DFT (135 atoms): 32 s on one shared H100.", "relaxations with a learned potential, and not DFT (135 atoms): 1 s on one shared H100.", "rev-vdW-DF2 relaxation of a slab in our DFT code, 5 runs (135 atoms): 162 to 407 s each on 16 vCPUs (AMD EPYC, Intel Xeon).", "rev-vdW-DF2 single point on a slab in our DFT code, with a search for lower electronic states, 4 runs (135 to 166 atoms): 81 to 1,655 s each on 16 vCPUs (AMD EPYC, Intel Xeon).", "a search for a fragment's poses with the learned potential PET-MAD (130 atoms): 2,681 s on 16 vCPUs (Intel Xeon).", "a search for a step's saddles with the learned potential PET-MAD, 4 runs (130 to 166 atoms): 4,844 to 11,295 s each on 16 vCPUs (AMD EPYC, Intel Xeon).", "a search for a fragment's poses among spectators with the learned potential PET-MAD (166 atoms): 2,502 s on 16 vCPUs (AMD EPYC).", "rev-vdW-DF2 search for a saddle and its ends in our DFT code, with the learned potential PET-MAD choosing the steps, 4 runs (166 atoms): 2,342 to 11,266 s each on 16 vCPUs (AMD EPYC, Intel Xeon).", "r²SCAN+rVV10 single point on a slab in our DFT code, with a search for lower electronic states, 2 runs (135 to 166 atoms): 378 to 592 s each on 16 vCPUs (Intel Xeon).", "optB88-vdW single point on a slab in our DFT code, with a search for lower electronic states, 2 runs (135 to 166 atoms): 119 to 154 s each on 16 vCPUs (AMD EPYC, Intel Xeon).", "RPBE single point on a slab in our DFT code, with a search for lower electronic states, 2 runs (135 to 166 atoms): 73 to 112 s each on 16 vCPUs (AMD EPYC, Intel Xeon).", "rev-vdW-DF2 force constants of an adsorbate by finite differences in our DFT code, 6 runs (166 atoms): 1,724 to 2,472 s each on 16 vCPUs (Intel Xeon)."]}